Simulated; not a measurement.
{"formula": "Pb2TiO4", "space_group": "Pnma", "property": "barrier to an ion's migration", "of": {"ion": "O", "charge": -2, "mechanism": "vacancy", "path": "the easiest"}, "method": {"name": "a search for hops in the learned potential PET-MAD, which gave no path to be calculated in r²SCAN", "program": "UPET 0.3.1 and ASE 3.30", "known_error": "For doubly charged ions in crystals without moments we have compared only four barriers with measurements, which plain r²SCAN missed by 0.1 to 0.3 eV, three of them too low."}, "notes": ["Within one search, any second potential only recalculates the energies, with no atom moved, and its figures aren't given here.", "The values leave out spin–orbit coupling.", "The remaining notes are on the crystal's structure and ground state.", "The gap in r²SCAN is typically 20 to 30% too narrow, by our tests.", "With spin–orbit coupling a gap in r²SCAN is usually too narrow, so it needn't be nearer the real one than the gap without."], "caution": "The crystal's structure or ground state is in some doubt; see the notes after the results.", "values": {"barrier_eV": null}, "structure": {"cell": {"a": 11.866, "b": 7.437, "c": 5.643}, "sites": [["Pb", "4a", 0, 0, 0], ["Pb", "4c", 0.2194, 0.25, 0.4924], ["Ti", "4c", 0.4015, 0.25, 0.9314], ["O", "4c", 0.0416, 0.25, 0.708], ["O", "4c", 0.4111, 0.25, 0.2548], ["O", "8d", 0.1672, 0.5589, 0.2909]], "relaxed_in": "r²SCAN", "starting_structure": "a calculated one from the Alexandria database"}, "ground_state": {"method": "r²SCAN", "program": "dft", "energy_above_hull_meV_per_atom": 104, "magnetic_order": "none"}, "notes_on_the_results": {"notes": ["No barrier is given, since the perfect crystal is unstable in the learned potential PET-MAD: relaxed from small random shifts, its atoms end up to 0.5 Å from their sites, and its energy falls by 10 meV per atom, which is too far for the search to follow hops between those sites. That rests on structures that the potential relaxed and DFT didn't.", "The remaining notes are on the crystal's structure and ground state.", "Another structure of this formula, one built by analogy in space group P4_2/mbc, lies 84 meV per atom below the crystal."]}, "run_times": {"this_property": ["The learned potential PET-MAD, relaxations and nudged elastic bands for a vacancy's hops, unfinished (55 atoms): 42 s on 16 vCPUs (AMD EPYC)."]}}